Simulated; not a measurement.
{"material": "amorphous Zr₁O₁.₄₅N₀.₃₆ on Si", "family": "amorphous insulators on silicon, germanium and other cubic channels", "design": {"channel": "Si", "host": "Zr", "guest": null, "share": 0.4, "nitrogen": 0.2}, "what": "one periodic stack of amorphous Zr₁O₁.₄₅N₀.₃₆ and Si(001), with two interfaces", "formula": "Zr41N18O71Si88", "method": "A stack is periodic, with two abrupt interfaces on Si(001), and has no native oxide, interlayer, hydrogen or fixed charge. The insulator has just enough extra anions to take the electrons of the faces' cut bonds. The insulator was melted and quenched between the faces by the learned potential PET-MAD, with every mass set to 25 u, under restraints that keep the channel whole, its back bonds free of anions, the anions apart and the film unpolarised. Then r²SCAN relaxed it for up to about eight steps at one k-point, with the channel's inner planes held, and lined up the two sides by the potentials at their atoms. The insulator's edges are medians over 6 cells of the glass alone, which PET-MAD quenched and r²SCAN relaxed. They are from PBE0 with 1/ε∞ of exact exchange, in one snapshot of PET-MAD's zero-point and 300 K vibrations. The channel's edges are HSE06's at r²SCAN's lattice, with the valence edge raised as spin–orbit coupling raises r²SCAN's. The code is our DFT code, but for the channel's lattice and spin–orbit shift and the glass's ε∞, which are VASP's.", "check_against_measurements": {"summary": "This method failed its check, against internal photoemission from one group on 12 channels and photoemission from seven groups on silicon. Between channels, a change in the insulator's conduction edge over the channel's valence edge was 0.68 eV off (root mean square), where 0.5 was allowed and predicting no change gives 0.70. A change of insulator was 0.69 eV off for electrons, against 0.64, and 0.87 for holes, against 0.92. Without silica, both were about twice as far off as predicting no change. Against internal photoemission, the conduction edges of insulators other than silica lay 0.5 eV too low on silicon, on average, and 0.5 eV too high on germanium. Barriers for holes were 0.7 eV too high on average, and Al₂O₃'s and HfO₂'s on silicon 0.9 to 2.3 eV too high. Nine of the alloy channels weren't compared, SiGe among them. The channel's gap, which the barrier for electrons subtracts, is unchecked, as are the density, the permittivity and the bonds.", "properties": {}}, "caveats": ["The potential feels no long-range field, and it sets where the ions near the interface end up, and so the interface's dipole. Melting eight pairs again in r²SCAN moved their mean barriers by up to 0.7 eV, and the standard errors leave that out.", "A stack has a gap if r²SCAN gives it over 0.3 eV at its one k-point. The others are averaged in, and the mean is unsound if they are the majority.", "By our own rule, a cell is partly crystallised if its cations' strongest Bragg peak is over half a perfect crystal's. Glassy ones have 0.15 to 0.4 of it, and some lie between.", "The hybrid's gaps of these glasses can miss those of real films by about 2 eV either way. Silica's is 9.9 eV against a measured 8.9 (Afanas'ev and Stesmans, 2000)."], "why_null": "On silicon, melts by this potential put the conduction edges of Al₂O₃, AlN and ZrO₂ 0.9 to 1.7 eV below those from internal photoemission, so such melts' barriers are left null where the cations are mostly Al or mostly Zr.", "against_photoemission": "This very pair wasn't compared. In the check's ZrO₂ on Si, the insulator's conduction edge over the channel's valence edge is 0.57 eV below the median of 3 series of measurements (whose values span 1.0 eV), and the barrier for holes is 0.30 eV above the median of 3 series of measurements (whose values span 0.6 eV). Nitrogen moves the valence edge, and this design may miss by another amount.", "this_stack": {"electron_barrier_ev": null, "hole_barrier_ev": null, "r2scan_gap_at_one_k_point_ev": 1.293}, "mean_of_all_stacks": {"electron_barrier_ev": null, "hole_barrier_ev": null, "percent_with_a_gap": 100.0}, "partly_crystallised": false, "strongest_bragg_peak_of_the_cations": 0.296, "mean_atom_of_the_channel_faces": {"bonds_to_insulator_anions": 2.0, "bonds_to_insulator_cations": 0.0, "bonds_along_the_face": 0.0, "share_with_under_four_bonds": 0.0}, "largest_force_left_ev_angstrom": 0.094, "quench_ps": 13.8, "structure_from_learned_potential": {"lattice_angstrom": [[10.88, 0.0, 0.0], [0.0, 10.88, 0.0], [0.0, 0.0, 30.025]], "sites_fractional": [["Si", 0.981, 0.9759, 0.4542], ["Si", 0.2701, 0.2761, 0.4585], ["Si", 0.0268, 0.516, 0.4549], ["Si", 0.2321, 0.7404, 0.4579], ["Si", 0.5326, 0.0231, 0.4572], ["Si", 0.7251, 0.2349, 0.4519], ["Si", 0.4904, 0.4756, 0.4525], ["Si", 0.7801, 0.7629, 0.4509], ["Si", 0.1312, 0.3747, 0.4092], ["Si", 0.3772, 0.1249, 0.4137], ["Si", 0.1256, 0.8744, 0.4085], ["Si", 0.3799, 0.6301, 0.413], ["Si", 0.623, 0.3709, 0.4043], ["Si", 0.875, 0.1245, 0.4107], ["Si", 0.6324, 0.8791, 0.4096], ["Si", 0.8831, 0.619, 0.407], ["Si", 0.0009, 0.2503, 0.3647], ["Si", 0.2522, 0.003, 0.365], ["Si", 0.0028, 0.7497, 0.3619], ["Si", 0.2541, 0.5049, 0.3642], ["Si", 0.4941, 0.2455, 0.3623], ["Si", 0.7535, 0.002, 0.3626], ["Si", 0.5024, 0.7528, 0.3651], ["Si", 0.7506, 0.5, 0.3623], ["Si", 0.125, 0.125, 0.3171], ["Si", 0.375, 0.375, 0.3171], ["Si", 0.125, 0.625, 0.3171], ["Si", 0.375, 0.875, 0.3171], ["Si", 0.625, 0.125, 0.3171], ["Si", 0.875, 0.375, 0.3171], ["Si", 0.625, 0.625, 0.3171], ["Si", 0.875, 0.875, 0.3171], ["Si", 0.0, 0.0, 0.2718], ["Si", 0.25, 0.25, 0.2718], ["Si", 0.0, 0.5, 0.2718], ["Si", 0.25, 0.75, 0.2718], ["Si", 0.5, 0.0, 0.2718], ["Si", 0.75, 0.25, 0.2718], ["Si", 0.5, 0.5, 0.2718], ["Si", 0.75, 0.75, 0.2718], ["Si", 0.125, 0.375, 0.2265], ["Si", 0.375, 0.125, 0.2265], ["Si", 0.125, 0.875, 0.2265], ["Si", 0.375, 0.625, 0.2265], ["Si", 0.625, 0.375, 0.2265], ["Si", 0.875, 0.125, 0.2265], ["Si", 0.625, 0.875, 0.2265], ["Si", 0.875, 0.625, 0.2265], ["Si", 0.0, 0.25, 0.1812], ["Si", 0.25, 0.0, 0.1812], ["Si", 0.0, 0.75, 0.1812], ["Si", 0.25, 0.5, 0.1812], ["Si", 0.5, 0.25, 0.1812], ["Si", 0.75, 0.0, 0.1812], ["Si", 0.5, 0.75, 0.1812], ["Si", 0.75, 0.5, 0.1812], ["Si", 0.125, 0.125, 0.1359], ["Si", 0.375, 0.375, 0.1359], ["Si", 0.125, 0.625, 0.1359], ["Si", 0.375, 0.875, 0.1359], ["Si", 0.625, 0.125, 0.1359], ["Si", 0.875, 0.375, 0.1359], ["Si", 0.625, 0.625, 0.1359], ["Si", 0.875, 0.875, 0.1359], ["Si", 0.9971, 0.9978, 0.0919], ["Si", 0.2379, 0.2593, 0.0916], ["Si", 0.9946, 0.5065, 0.0864], ["Si", 0.2504, 0.7489, 0.089], ["Si", 0.5002, 0.9995, 0.0876], ["Si", 0.7442, 0.2527, 0.0885], ["Si", 0.5073, 0.4938, 0.0914], ["Si", 0.7527, 0.75, 0.0871], ["Si", 0.1125, 0.3759, 0.0406], ["Si", 0.3639, 0.1349, 0.0494], ["Si", 0.1166, 0.8742, 0.0448], ["Si", 0.3841, 0.6162, 0.0472], ["Si", 0.619, 0.3742, 0.039], ["Si", 0.8646, 0.1143, 0.0472], ["Si", 0.6276, 0.8699, 0.0393], ["Si", 0.8791, 0.6364, 0.0351], ["Si", 0.0054, 0.2096, 0.0008], ["Si", 0.2243, 0.0259, 0.0057], ["Si", 0.9816, 0.7979, 0.9857], ["Si", 0.2682, 0.4852, 0.001], ["Si", 0.445, 0.2754, 0.9982], ["Si", 0.766, 0.9845, 0.9935], ["Si", 0.5296, 0.7101, 0.998], ["Si", 0.743, 0.5096, 0.9917], ["O", 0.0533, 0.0286, 0.4967], ["Zr", 0.271, 0.917, 0.6638], ["Zr", 0.1655, 0.5787, 0.6721], ["N", 0.557, 0.063, 0.5789], ["O", 0.7678, 0.8902, 0.8682], ["O", 0.0599, 0.1731, 0.5798], ["O", 0.5567, 0.6712, 0.7393], ["O", 0.2792, 0.3492, 0.843], ["O", 0.4719, 0.6743, 0.5686], ["O", 0.0958, 0.0718, 0.7479], ["O", 0.4512, 0.1041, 0.8667], ["O", 0.9941, 0.5477, 0.7812], ["O", 0.9183, 0.6425, 0.8687], ["O", 0.2913, 0.1026, 0.6688], ["N", 0.6417, 0.599, 0.8381], ["O", 0.9024, 0.8634, 0.7044], ["N", 0.3459, 0.3739, 0.9708], ["O", 0.4957, 0.2976, 0.5575], ["Zr", 0.5847, 0.159, 0.9077], ["O", 0.552, 0.5072, 0.501], ["Zr", 0.6692, 0.2755, 0.6972], ["O", 0.3205, 0.806, 0.7952], ["O", 0.2429, 0.7729, 0.5111], ["O", 0.061, 0.822, 0.8032], ["Zr", 0.7178, 0.7661, 0.718], ["O", 0.0239, 0.8343, 0.5542], ["Zr", 0.1487, 0.3485, 0.5627], ["Zr", 0.4711, 0.8929, 0.5593], ["Zr", 0.8611, 0.0157, 0.9014], ["O", 0.2202, 0.3949, 0.6812], ["O", 0.3986, 0.88, 0.713], ["N", 0.1941, 0.5903, 0.8528], ["Zr", 0.3907, 0.2249, 0.8123], ["Zr", 0.4303, 0.4856, 0.5549], ["Zr", 0.195, 0.48, 0.7965], ["O", 0.7878, 0.118, 0.6709], ["O", 0.122, 0.1228, 0.9862], ["Zr", 0.7014, 0.0031, 0.6219], ["O", 0.6401, 0.8947, 0.7648], ["N", 0.4276, 0.5524, 0.8969], ["N", 0.8757, 0.6355, 0.5755], ["Zr", 0.1817, 0.2176, 0.7156], ["O", 0.5054, 0.8256, 0.8486], ["N", 0.1464, 0.7894, 0.6927], ["O", 0.3333, 0.2659, 0.7513], ["Zr", 0.1128, 0.6457, 0.5437], ["O", 0.4039, 0.8432, 0.6237], ["O", 0.7664, 0.3215, 0.4953], ["Zr", 0.6062, 0.5153, 0.9018], ["O", 0.0163, 0.9285, 0.8771], ["O", 0.3796, 0.3793, 0.4672], ["O", 0.2288, 0.5804, 0.9596], ["N", 0.811, 0.7163, 0.7744], ["Zr", 0.8071, 0.5047, 0.5263], ["O", 0.7538, 0.6882, 0.4983], ["Zr", 0.3588, 0.9487, 0.8374], ["O", 0.7544, 0.4063, 0.5778], ["O", 0.6272, 0.6066, 0.9714], ["Zr", 0.7425, 0.2474, 0.8044], ["O", 0.0714, 0.7593, 0.9425], ["Zr", 0.3808, 0.665, 0.8456], ["Zr", 0.0463, 0.0316, 0.8208], ["Zr", 0.2688, 0.4467, 0.9053], ["O", 0.6398, 0.157, 0.7493], ["O", 0.4958, 0.173, 0.9641], ["O", 0.9671, 0.1591, 0.8656], ["Zr", 0.6567, 0.2196, 0.5458], ["O", 0.2693, 0.8138, 0.8827], ["O", 0.8554, 0.8966, 0.6134], ["Zr", 0.0078, 0.804, 0.642], ["O", 0.5002, 0.4864, 0.6186], ["O", 0.5556, 0.3193, 0.8079], ["N", 0.8816, 0.9061, 0.9659], ["O", 0.6555, 0.8494, 0.5735], ["Zr", 0.0656, 0.7413, 0.8679], ["O", 0.2089, 0.2522, 0.5069], ["Zr", 0.8334, 0.8011, 0.5526], ["O", 0.729, 0.1428, 0.8625], ["Zr", 0.8324, 0.5557, 0.8182], ["O", 0.1239, 0.668, 0.6129], ["O", 0.0101, 0.4019, 0.6067], ["O", 0.2265, 0.0782, 0.8287], ["Zr", 0.2713, 0.7753, 0.9478], ["O", 0.1822, 0.608, 0.7427], ["O", 0.0206, 0.1895, 0.6779], ["Zr", 0.5337, 0.0077, 0.7307], ["O", 0.8632, 0.2366, 0.749], ["Zr", 0.0093, 0.7266, 0.7478], ["O", 0.0845, 0.3984, 0.9079], ["O", 0.43, 0.0451, 0.7838], ["Zr", 0.1227, 0.0095, 0.5588], ["N", 0.3602, 0.6079, 0.6744], ["O", 0.5894, 0.3382, 0.9002], ["O", 0.9215, 0.2138, 0.9547], ["Zr", 0.4076, 0.401, 0.6693], ["O", 0.3073, 0.021, 0.5703], ["N", 0.63, 0.1329, 0.4799], ["Zr", 0.5027, 0.6742, 0.6348], ["O", 0.5437, 0.4184, 0.7139], ["O", 0.8301, 0.378, 0.8474], ["Zr", 0.3563, 0.7032, 0.7396], ["Zr", 0.9216, 0.4145, 0.7315], ["O", 0.7106, 0.0538, 0.9474], ["O", 0.8753, 0.8711, 0.4738], ["Zr", 0.9172, 0.2439, 0.6258], ["Zr", 0.5685, 0.5009, 0.7759], ["O", 0.2994, 0.3203, 0.6029], ["O", 0.2776, 0.9513, 0.9629], ["O", 0.12, 0.6353, 0.4648], ["N", 0.5211, 0.2273, 0.6576], ["N", 0.8199, 0.371, 0.6697], ["Zr", 0.9277, 0.3277, 0.903], ["O", 0.1119, 0.9483, 0.625], ["O", 0.7886, 0.4569, 0.9425], ["N", 0.3804, 0.5517, 0.7882], ["O", 0.0912, 0.3458, 0.7559], ["N", 0.2439, 0.5125, 0.5474], ["Zr", 0.6775, 0.7996, 0.8242], ["Zr", 0.4105, 0.1665, 0.6054], ["O", 0.633, 0.9136, 0.6777], ["O", 0.6896, 0.6534, 0.6578], ["N", 0.9585, 0.596, 0.6849], ["O", 0.8824, 0.0294, 0.7872], ["O", 0.7937, 0.1463, 0.5847], ["N", 0.9921, 0.4865, 0.51], ["Zr", 0.8318, 0.5355, 0.6355], ["Zr", 0.9176, 0.0651, 0.7237], ["O", 0.452, 0.7625, 0.9563], ["O", 0.4724, 0.9327, 0.4948], ["N", 0.7551, 0.4353, 0.7657]]}, "structure_after_r2scan": {"lattice_angstrom": [[10.88, 0.0, 0.0], [0.0, 10.88, 0.0], [0.0, 0.0, 30.025]], "sites_fractional": [["Si", 0.9803, 0.9735, 0.4541], ["Si", 0.2737, 0.2792, 0.4582], ["Si", 0.0263, 0.5139, 0.4546], ["Si", 0.2311, 0.739, 0.4575], ["Si", 0.5352, 0.0218, 0.4562], ["Si", 0.7273, 0.2323, 0.4507], ["Si", 0.4939, 0.4745, 0.4518], ["Si", 0.7795, 0.7619, 0.4504], ["Si", 0.1334, 0.375, 0.4092], ["Si", 0.3789, 0.1257, 0.4144], ["Si", 0.1262, 0.8744, 0.4087], ["Si", 0.3816, 0.6299, 0.4134], ["Si", 0.6239, 0.3683, 0.4038], ["Si", 0.8778, 0.1238, 0.4105], ["Si", 0.6337, 0.8783, 0.4091], ["Si", 0.8819, 0.6175, 0.4069], ["Si", 0.0025, 0.2505, 0.3642], ["Si", 0.2527, 0.004, 0.3649], ["Si", 0.0033, 0.7492, 0.3619], ["Si", 0.2551, 0.5056, 0.364], ["Si", 0.4936, 0.2447, 0.3619], ["Si", 0.7547, 0.0023, 0.3623], ["Si", 0.5026, 0.7527, 0.3646], ["Si", 0.7498, 0.4994, 0.3618], ["Si", 0.125, 0.125, 0.3171], ["Si", 0.375, 0.375, 0.3171], ["Si", 0.125, 0.625, 0.3171], ["Si", 0.375, 0.875, 0.3171], ["Si", 0.625, 0.125, 0.3171], ["Si", 0.875, 0.375, 0.3171], ["Si", 0.625, 0.625, 0.3171], ["Si", 0.875, 0.875, 0.3171], ["Si", 0.0, 0.0, 0.2718], ["Si", 0.25, 0.25, 0.2718], ["Si", 0.0, 0.5, 0.2718], ["Si", 0.25, 0.75, 0.2718], ["Si", 0.5, 0.0, 0.2718], ["Si", 0.75, 0.25, 0.2718], ["Si", 0.5, 0.5, 0.2718], ["Si", 0.75, 0.75, 0.2718], ["Si", 0.125, 0.375, 0.2265], ["Si", 0.375, 0.125, 0.2265], ["Si", 0.125, 0.875, 0.2265], ["Si", 0.375, 0.625, 0.2265], ["Si", 0.625, 0.375, 0.2265], ["Si", 0.875, 0.125, 0.2265], ["Si", 0.625, 0.875, 0.2265], ["Si", 0.875, 0.625, 0.2265], ["Si", 0.0, 0.25, 0.1812], ["Si", 0.25, 0.0, 0.1812], ["Si", 0.0, 0.75, 0.1812], ["Si", 0.25, 0.5, 0.1812], ["Si", 0.5, 0.25, 0.1812], ["Si", 0.75, 0.0, 0.1812], ["Si", 0.5, 0.75, 0.1812], ["Si", 0.75, 0.5, 0.1812], ["Si", 0.125, 0.125, 0.1359], ["Si", 0.375, 0.375, 0.1359], ["Si", 0.125, 0.625, 0.1359], ["Si", 0.375, 0.875, 0.1359], ["Si", 0.625, 0.125, 0.1359], ["Si", 0.875, 0.375, 0.1359], ["Si", 0.625, 0.625, 0.1359], ["Si", 0.875, 0.875, 0.1359], ["Si", 0.9967, 0.9982, 0.0916], ["Si", 0.2412, 0.2566, 0.0913], ["Si", 0.9954, 0.5067, 0.0872], ["Si", 0.2484, 0.7504, 0.0898], ["Si", 0.5001, 0.0007, 0.0883], ["Si", 0.7447, 0.2522, 0.0889], ["Si", 0.5054, 0.4952, 0.092], ["Si", 0.7533, 0.7511, 0.0877], ["Si", 0.1182, 0.3799, 0.042], ["Si", 0.365, 0.1307, 0.0478], ["Si", 0.1165, 0.8732, 0.0446], ["Si", 0.3804, 0.6197, 0.049], ["Si", 0.6178, 0.3743, 0.0408], ["Si", 0.8679, 0.1184, 0.0466], ["Si", 0.6301, 0.8768, 0.0409], ["Si", 0.8787, 0.6353, 0.0361], ["Si", 0.0088, 0.222, 0.0026], ["Si", 0.2193, 0.0259, 0.0046], ["Si", 0.9856, 0.7885, 0.9865], ["Si", 0.2742, 0.4847, 0.0013], ["Si", 0.454, 0.2726, 0.9993], ["Si", 0.7756, 0.9827, 0.9939], ["Si", 0.5226, 0.7215, 0.0027], ["Si", 0.7287, 0.5195, 0.996], ["O", 0.0493, 0.025, 0.4977], ["Zr", 0.2742, 0.9061, 0.6634], ["Zr", 0.1726, 0.5722, 0.6698], ["N", 0.5584, 0.0555, 0.5766], ["O", 0.7664, 0.8645, 0.8686], ["O", 0.0645, 0.1648, 0.5808], ["O", 0.5636, 0.6598, 0.7391], ["O", 0.2975, 0.3379, 0.8443], ["O", 0.4685, 0.6706, 0.5647], ["O", 0.105, 0.0538, 0.745], ["O", 0.4609, 0.0909, 0.8676], ["O", 0.0004, 0.5307, 0.7793], ["O", 0.923, 0.6239, 0.8677], ["O", 0.2971, 0.0934, 0.6684], ["N", 0.6512, 0.5822, 0.8355], ["O", 0.9066, 0.8459, 0.7019], ["N", 0.3538, 0.3715, 0.973], ["O", 0.4973, 0.2914, 0.5555], ["Zr", 0.5963, 0.1518, 0.9074], ["O", 0.5615, 0.5046, 0.4997], ["Zr", 0.6694, 0.2642, 0.6945], ["O", 0.3342, 0.7923, 0.7943], ["O", 0.2407, 0.7721, 0.511], ["O", 0.0717, 0.799, 0.8017], ["Zr", 0.7258, 0.754, 0.7151], ["O", 0.0232, 0.8281, 0.5563], ["Zr", 0.1473, 0.3448, 0.5611], ["Zr", 0.4675, 0.885, 0.5568], ["Zr", 0.8635, 0.9875, 0.8989], ["O", 0.2307, 0.3867, 0.681], ["O", 0.4001, 0.8703, 0.7127], ["N", 0.2053, 0.5737, 0.8509], ["Zr", 0.4022, 0.2118, 0.8132], ["Zr", 0.4298, 0.4802, 0.551], ["Zr", 0.2085, 0.4618, 0.7941], ["O", 0.7958, 0.1057, 0.6699], ["O", 0.1189, 0.1277, 0.9869], ["Zr", 0.7002, 0.9957, 0.6207], ["O", 0.648, 0.8793, 0.7636], ["N", 0.4378, 0.5497, 0.898], ["N", 0.8729, 0.6319, 0.5746], ["Zr", 0.1917, 0.2046, 0.7142], ["O", 0.5144, 0.809, 0.849], ["N", 0.1491, 0.7749, 0.6902], ["O", 0.3311, 0.2556, 0.7548], ["Zr", 0.1097, 0.6403, 0.5415], ["O", 0.4054, 0.8357, 0.6225], ["O", 0.7698, 0.3179, 0.4943], ["Zr", 0.6166, 0.5046, 0.9014], ["O", 0.0167, 0.8994, 0.875], ["O", 0.3809, 0.3843, 0.4712], ["O", 0.2358, 0.5747, 0.9585], ["N", 0.8182, 0.6986, 0.7718], ["Zr", 0.8029, 0.5016, 0.5239], ["O", 0.7499, 0.6877, 0.4978], ["Zr", 0.3715, 0.9347, 0.8377], ["O", 0.7521, 0.4041, 0.5758], ["O", 0.6167, 0.6183, 0.9795], ["Zr", 0.7467, 0.2379, 0.8024], ["O", 0.072, 0.745, 0.9431], ["Zr", 0.3884, 0.6514, 0.8446], ["Zr", 0.0587, 0.9958, 0.8173], ["Zr", 0.2841, 0.4362, 0.9058], ["O", 0.6445, 0.1437, 0.746], ["O", 0.5139, 0.1765, 0.9645], ["O", 0.986, 0.1253, 0.8663], ["Zr", 0.6598, 0.2164, 0.5443], ["O", 0.2744, 0.7993, 0.8817], ["O", 0.8556, 0.8928, 0.6121], ["Zr", 0.0094, 0.7977, 0.6381], ["O", 0.5059, 0.4843, 0.6138], ["O", 0.5636, 0.3056, 0.8052], ["N", 0.8877, 0.899, 0.9668], ["O", 0.6503, 0.837, 0.5768], ["Zr", 0.0725, 0.7171, 0.8675], ["O", 0.2086, 0.2499, 0.506], ["Zr", 0.8294, 0.7965, 0.5517], ["O", 0.743, 0.1312, 0.862], ["Zr", 0.8408, 0.5373, 0.8166], ["O", 0.1201, 0.6584, 0.6114], ["O", 0.0055, 0.3935, 0.6053], ["O", 0.2321, 0.0543, 0.8289], ["Zr", 0.271, 0.7735, 0.9471], ["O", 0.1915, 0.5953, 0.7411], ["O", 0.0243, 0.1896, 0.6795], ["Zr", 0.54, 0.9917, 0.7307], ["O", 0.8723, 0.2182, 0.7503], ["Zr", 0.0137, 0.7076, 0.7451], ["O", 0.1048, 0.3776, 0.9028], ["O", 0.4409, 0.0335, 0.7845], ["Zr", 0.1243, 0.0013, 0.5581], ["N", 0.3697, 0.6009, 0.6715], ["O", 0.591, 0.3291, 0.8951], ["O", 0.9259, 0.2469, 0.9578], ["Zr", 0.4133, 0.3985, 0.6644], ["O", 0.3087, 0.0122, 0.5689], ["N", 0.6331, 0.1305, 0.4792], ["Zr", 0.5119, 0.6701, 0.6299], ["O", 0.5464, 0.4066, 0.7114], ["O", 0.8455, 0.3603, 0.8466], ["Zr", 0.3651, 0.6905, 0.7383], ["Zr", 0.931, 0.3962, 0.7293], ["O", 0.7242, 0.049, 0.9467], ["O", 0.8748, 0.8689, 0.4743], ["Zr", 0.921, 0.23, 0.6253], ["Zr", 0.5753, 0.4881, 0.7732], ["O", 0.3023, 0.3177, 0.6008], ["O", 0.2652, 0.9512, 0.9607], ["O", 0.1181, 0.6352, 0.4648], ["N", 0.5241, 0.2217, 0.6538], ["N", 0.8218, 0.3577, 0.6683], ["Zr", 0.9573, 0.2898, 0.8951], ["O", 0.1142, 0.9433, 0.6254], ["O", 0.7625, 0.4728, 0.9458], ["N", 0.3898, 0.5378, 0.7867], ["O", 0.098, 0.3315, 0.7552], ["N", 0.2418, 0.5092, 0.5479], ["Zr", 0.6826, 0.7793, 0.8214], ["Zr", 0.4127, 0.1611, 0.6018], ["O", 0.6354, 0.9028, 0.6766], ["O", 0.6979, 0.6419, 0.6568], ["N", 0.9668, 0.5748, 0.6852], ["O", 0.8943, 0.004, 0.7853], ["O", 0.793, 0.1411, 0.5844], ["N", 0.9921, 0.4853, 0.5099], ["Zr", 0.8422, 0.5204, 0.6336], ["Zr", 0.925, 0.0531, 0.7228], ["O", 0.4483, 0.7755, 0.9604], ["O", 0.4751, 0.9293, 0.4933], ["N", 0.7623, 0.4159, 0.7648]]}, "definitions": "The barrier for holes is the channel's valence edge less the insulator's, and that for electrons is the insulator's conduction edge less the channel's. By our own rule, the glass's valence edge passes over one filled level for every 20 anions, which in oxides usually puts it 0.2 to 0.7 eV under the highest, and with nitrogen can put it further. Its conduction edge passes over up to as many empty levels that are spread over fewer than ten atoms.", "run_times": ["r²SCAN and HSE06 on the channel's crystal in our DFT code (8 atoms): 26 s on 16 vCPUs (Intel Xeon).", "melt, quench and vibrations of the glass with PET-MAD, 6 runs (101 atoms): 2,112 to 2,162 s each on 4 vCPUs (AMD EPYC).", "r²SCAN relaxation of the glass in our DFT code, 6 runs (101 atoms): 88 to 740 s each on 16 vCPUs (AMD EPYC).", "levels of the glass in our DFT code, once with HSE06 and twice with dielectric-dependent PBE0, 6 runs (101 atoms): 194 to 850 s each on 16 vCPUs (AMD EPYC, Intel Xeon).", "melt and quench of the insulator on the channel with PET-MAD, 10 runs (218 atoms): 672 to 1,365 s each on 16 vCPUs (AMD EPYC, Intel Xeon).", "r²SCAN relaxation of the stack in our DFT code, 10 runs (218 atoms): 125 to 388 s each on 16 vCPUs (AMD EPYC, Intel Xeon)."]}